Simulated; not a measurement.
{"title": "PH₂C(CH₃)₃(g) → PHC(CH₃)₃* + H*, at the two atoms of one dimer (bare Si and bare Si) on Si(001)-2×1", "sort": "dissociative adsorption", "process": "epitaxy on Si from the vapour, or its doping, pretreatment or contamination", "equation": "PH₂C(CH₃)₃(g) → PHC(CH₃)₃* + H*", "surface": "Si(001)-2×1: rows of dimers, eight to a cell. It is clean. The site is the two atoms of one dimer (Si and Si), which are bare. In the equation, * marks a group on the surface.", "molecules": ["tert-butylphosphine"], "series": [{"series": "dissociative adsorption, as the reaction changes (crystal: Si; face: (001)-2×1; cover of the other sites: none; at the two atoms of one dimer (bare Si and bare Si))", "what_changes": "the reaction", "here": "PH₂C(CH₃)₃(g) → PHC(CH₃)₃* + H*"}, {"series": "dissociative adsorption, as the crystal changes (reaction: PH₂C(CH₃)₃(g) → PHC(CH₃)₃* + H*; face: (001)-2×1; cover of the other sites: none; site: the two atoms of one dimer)", "what_changes": "the crystal", "here": "Si, at the two atoms of one dimer (bare Si and bare Si)"}, {"series": "dissociative adsorption, as the face changes (reaction: PH₂C(CH₃)₃(g) → PHC(CH₃)₃* + H*; crystal: Si; cover of the other sites: none)", "what_changes": "the face", "here": "(001)-2×1, at the two atoms of one dimer (bare Si and bare Si)"}, {"series": "dissociative adsorption, as the cover of the other sites changes (reaction: PH₂C(CH₃)₃(g) → PHC(CH₃)₃* + H*; crystal: Si; face: (001)-2×1; at the two atoms of one dimer (bare Si and bare Si))", "what_changes": "the cover of the other sites", "here": "none"}, {"series": "dissociative adsorption, as the site changes (reaction: PH₂C(CH₃)₃(g) → PHC(CH₃)₃* + H*; crystal: Si; face: (001)-2×1; cover of the other sites: none)", "what_changes": "the site", "here": "at the two atoms of one dimer (bare Si and bare Si)"}], "method": {"slab": "The slab has 7 atomic layers, and was built at the bulk's r²SCAN+rVV10 lattice constants. Its lowest two layers are held, as is the underside's ending of H. The top's reconstruction and cover were chosen, and weren't tested against others. For this record DFT relaxed all but the 64 held atoms of the slab's 144 (Si₁₁₂H₃₂), in a periodic cell of 15.37 by 15.37 Å at 90° (2.36 nm²) that is 27.5 Å high.", "dft": "Plane-wave PAW DFT in our DFT code, with a cutoff of 510 eV (around which the plane waves fade out), the single k-point (0.25, 0.25), Gaussian smearing of 0.02 eV and a dipole correction. Each gas is one molecule in a box, at the same cutoff. Structures were converged on r²SCAN+rVV10's own forces, to 0.03 eV/Å unless a doubt says otherwise, by our optimiser, in which a learned potential only chooses the next point. Each energy is then a single point with a search for lower electronic states, magnetic ones included. The values in HSE06-D3(BJ), rev-vdW-DF2 and RPBE are such single points on r²SCAN+rVV10's structures, and not those methods' own minima or saddles. RPBE has no dispersion term, so can put a state that dispersion binds, as it does a large adsorbed molecule, far too high.", "search": "Paths were searched with the potential PET-MAD (PET-MAD-S 1.6, learned from r²SCAN without spin), with D3(BJ) added. From 2 choices of reacting atoms it relaxed 224 poses with the bonds half made, tried to climb from 32 of them to saddles, and drove the bonds from 20 other starts, and found 47 paths, repeats included. Some of those tries were on this slab with its other bare atoms of group IV capped by H, since the potential can let them catch the fragments. A saddle from there was only a first guess on the bare slab. 5 of the lowest paths were then tried in DFT. The record gives one that runs downhill from the gas if there is one, and otherwise the lowest, preferring those without side reactions. Each saddle has a negative curvature in DFT, and was followed down on both sides. A lower path, or another reaction altogether, may exist. Any barrier between the gas and the path's start wasn't searched for in DFT.", "zero_point_terms": "They are harmonic, from the vibrations of 10 atoms at and around the reacting bonds, with all the others held. Each is for r²SCAN+rVV10's own states, and needn't suit a method whose value is between others. None is given for a value whose free molecule isn't wholly among those atoms.", "warnings": "The optimiser's points go through the program's interface for dynamics, which can warn of a trajectory's energy whenever the search jumps to an unrelated structure. A real change of electronic state at a given structure shows against its single point, and is then listed as a doubt."}, "known_errors": ["This sort of step missed our check against measurements. Against 3 measured activation energies of hydrides' and HCl's sticking on Si(001) and Ge(001), with zero-point terms added and the lowest of our mechanisms for each, r²SCAN+rVV10 was off by 0.33 eV on average (98% of their mean size), and too low in each. On the same structures the error was 0.26 eV (77%) in HSE06-D3(BJ), 0.21 eV (62%) in rev-vdW-DF2, 0.19 eV (57%) in RPBE. An apparent activation energy of sticking is only a rough measure of the saddle's energy from the gas.", "In 94 random steps of this kind, a second search with two to four times the tries found a path more than 0.1 eV lower, or one with no barrier, in 6, where barriers averaged 1.0 eV. Six slower ones hadn't ended, and neither search can find a mechanism that wasn't among its routes.", "On our structures, mostly of non-metals, VASP's single points repeated 133 of r²SCAN+rVV10's barriers to 0.008 eV on average (1% of their mean size), and 159 reaction energies to 0.012 eV (1%). A finer k-mesh moved such values by under 0.01 eV on average (under 1%), and by 0.17 eV at most.", "Energies are electronic ones, extrapolated to no smearing, with no zero-point, thermal or entropy terms and no spin–orbit coupling. They hold for this slab and coverage, and the slab's size wasn't varied for this case."], "reacting_bonds": {"site_and_mechanism": "PHC(CH₃)₃ goes to a surface Si atom and H to the other", "bonds_to_form": ["P145–Si11", "H159–Si12"], "bonds_to_break": ["P145–H159"]}, "outcome": "One saddle was found on the path.", "values": [{"quantity": "barrier", "definition": "The energy of the saddle less that of the path's start.", "eV": {"r²SCAN+rVV10": 0.8, "HSE06-D3(BJ)": 0.89, "rev-vdW-DF2": 0.75, "RPBE": 0.62}, "agreement": "The slab's 3 methods with dispersion span 0.14 eV, or 18% of r²SCAN+rVV10's value.", "zero_point_term_to_add_eV": {"r²SCAN+rVV10": -0.1}}, {"quantity": "saddle's energy from the gas", "definition": "The energy of the saddle less that of the reactants apart. It's negative where the saddle lies below the gas's level.", "eV": {"r²SCAN+rVV10": -1.15, "HSE06-D3(BJ)": -1.25, "rev-vdW-DF2": -0.99, "RPBE": -0.15}, "agreement": "The slab's 3 methods with dispersion agree on the sign, and span 0.26 eV, or 23% of r²SCAN+rVV10's value. RPBE, without dispersion, has the same sign as r²SCAN+rVV10."}, {"quantity": "reverse barrier", "definition": "The energy of the saddle less that of the path's end.", "eV": {"r²SCAN+rVV10": 1.51, "HSE06-D3(BJ)": 1.51, "rev-vdW-DF2": 1.42, "RPBE": 1.26}, "agreement": "The slab's 3 methods with dispersion span 0.09 eV, or 6% of r²SCAN+rVV10's value.", "zero_point_term_to_add_eV": {"r²SCAN+rVV10": -0.06}}, {"quantity": "adsorption energy", "definition": "The energy of the path's start less that of the reactants apart. It's negative where the gas binds. In that state Si11–P145 formed already, though none of the step's bonds has parted. Only places near the reacting sites were searched.", "eV": {"r²SCAN+rVV10": -1.95, "HSE06-D3(BJ)": -2.14, "rev-vdW-DF2": -1.74, "RPBE": -0.77}, "agreement": "The slab's 3 methods with dispersion agree on the sign, and span 0.40 eV, or 21% of r²SCAN+rVV10's value. RPBE, without dispersion, has the same sign as r²SCAN+rVV10."}, {"quantity": "reaction energy", "definition": "The energy of the path's end less that of the reactants apart. It's negative where the step releases energy. The product is the minimum in which this path ends, and may not be the lowest.", "eV": {"r²SCAN+rVV10": -2.66, "HSE06-D3(BJ)": -2.76, "rev-vdW-DF2": -2.41, "RPBE": -1.41}, "agreement": "The slab's 3 methods with dispersion agree on the sign, and span 0.35 eV, or 13% of r²SCAN+rVV10's value. RPBE, without dispersion, has the same sign as r²SCAN+rVV10."}], "rate_constants": {"about": "log₁₀ of rates in s⁻¹ over one saddle at one site, by harmonic transition-state theory. Each takes its method's energies, and r²SCAN+rVV10's quantum vibrations of the atoms that the zero-point terms cover, with those under 50 cm⁻¹ raised to that. The spread is that of the methods with dispersion. It isn't the whole error, since tunnelling, other paths, anharmonic motion and the other atoms' entropy are left out. None is given where a barrier is too low for the theory, or from a molecule that the method binds by under 3kT. They haven't been checked against measurements, and aren't rates of growth or etching.", "tables": [{"of": "From the path's start over the saddle. The molecule can desorb instead, so this doesn't rank gases by how readily they react.", "rates": [{"celsius": 400, "log10_per_second": {"r²SCAN+rVV10": 7.5, "HSE06-D3(BJ)": 6.9, "rev-vdW-DF2": 7.9, "RPBE": 8.9}, "spread_in_decades": 1.0}, {"celsius": 600, "log10_per_second": {"r²SCAN+rVV10": 8.8, "HSE06-D3(BJ)": 8.3, "rev-vdW-DF2": 9.1, "RPBE": 9.8}, "spread_in_decades": 0.8}, {"celsius": 800, "log10_per_second": {"r²SCAN+rVV10": 9.6, "HSE06-D3(BJ)": 9.2, "rev-vdW-DF2": 9.8, "RPBE": 10.4}, "spread_in_decades": 0.6}, {"celsius": 1000, "log10_per_second": {"r²SCAN+rVV10": 10.1, "HSE06-D3(BJ)": 9.8, "rev-vdW-DF2": 10.4, "RPBE": 10.8}, "spread_in_decades": 0.6}]}, {"of": "Backwards from the path's end over the saddle.", "rates": [{"celsius": 400, "log10_per_second": {"r²SCAN+rVV10": 2.1, "HSE06-D3(BJ)": 2.1, "rev-vdW-DF2": 2.8, "RPBE": 4.0}, "spread_in_decades": 0.7}, {"celsius": 600, "log10_per_second": {"r²SCAN+rVV10": 4.6, "HSE06-D3(BJ)": 4.6, "rev-vdW-DF2": 5.2, "RPBE": 6.1}, "spread_in_decades": 0.6}, {"celsius": 800, "log10_per_second": {"r²SCAN+rVV10": 6.2, "HSE06-D3(BJ)": 6.2, "rev-vdW-DF2": 6.7, "RPBE": 7.4}, "spread_in_decades": 0.5}, {"celsius": 1000, "log10_per_second": {"r²SCAN+rVV10": 7.3, "HSE06-D3(BJ)": 7.3, "rev-vdW-DF2": 7.7, "RPBE": 8.3}, "spread_in_decades": 0.4}]}]}, "notes": ["A separate search over sites and conformers found no product of this equation alone that lies more than 0.05 eV below this path's.", "The first path began above the adsorbed complex, and had its top at -1.02 eV from the reactants apart in r²SCAN+rVV10. So the potential also drove the step's bonds from that complex, and DFT tried the lowest of those paths. This record gives the second path. The first's last energy is -2.51 eV.", "HSE06-D3(BJ)'s values are less sure, since the program warned of the surface before the step, the path's start, the saddle and the path's end (dispersion reference change)."], "states": {"about": "All of these are r²SCAN+rVV10's, unless a key names another method. An atom's number is its place in the cell, and a bonded neighbour is any atom within about 1.3 times the sum of the covalent radii, which at a saddle can be a mere contact. Energies count from the surface before the step, with any arriving gas far away. An imaginary wavenumber is from DFT's curvature along a direction that the optimiser's model gave, so its size is a lower limit. Stiff vibrations are the harmonic ones above 1300 cm⁻¹, of the atoms around the reacting bonds alone. Bader's charges are left out where their basins were doubtful, and on a slab with covalent bonds between like atoms, where their signs can mislead. Löwdin's are on another scale, and are too positive by the electrons that their orbitals miss, as their mean shows. A slab's gap and edges are those of the whole thin slab at its k-points, surface states and underside included, so they aren't the material's own. Those points omit Γ, so they can overstate even the slab's gap, and serve only to compare states. Where a molecule has no bound empty level, its LUMO is a state of its box. The dipole is the whole cell's, and is positive where its positive end is on top.", "in_order": [{"state": "the surface before the step", "is": "a minimum", "bonded_neighbours_Å": {"Si11": "Si12 2.34, Si23 2.39, Si27 2.39", "Si12": "Si24 2.33, Si28 2.33, Si11 2.34"}, "loewdin_charges_e": {"Si11": -0.12, "Si12": 0.24, "mean of all atoms": 0.04}, "gap_eV": {"r²SCAN+rVV10": 0.58, "HSE06-D3(BJ)": 0.96}, "band_edges_from_the_vacuum_eV": {"r²SCAN+rVV10": {"highest_filled": -5.34, "lowest_empty": -4.76}, "HSE06-D3(BJ)": {"highest_filled": -5.51, "lowest_empty": -4.55}}, "dipole_e_Å": -0.33}, {"state": "the arriving gas", "is": "a molecule of PC₄H₁₁", "lengths_Å": {"P145–H159": 1.42}, "stiff_vibrations_per_cm": [2367, 2375], "bonded_neighbours_Å": {"P145": "H160 1.42, H159 1.42, C146 1.88", "H159": "P145 1.42"}, "loewdin_charges_e": {"P145": 0.2, "H159": 0.01, "mean of all atoms": 0.03}, "homo_lumo_gap_eV": {"r²SCAN+rVV10": 5.8, "HSE06-D3(BJ)": 6.06}}, {"state": "the path's start", "is": "a minimum", "energy_eV": -1.95, "lengths_Å": {"P145–Si11": 2.29, "H159–Si12": 3.52, "P145–H159": 1.41}, "stiff_vibrations_per_cm": [2444, 2461], "bonded_neighbours_Å": {"Si11": "P145 2.29, Si23 2.37, Si27 2.37, Si12 2.43", "Si12": "Si24 2.39, Si28 2.39, Si11 2.43", "P145": "H160 1.41, H159 1.41, C146 1.85, Si11 2.29", "H159": "P145 1.41"}, "loewdin_charges_e": {"Si11": 0.09, "Si12": -0.21, "P145": 0.61, "H159": 0.06, "mean of all atoms": 0.04}, "gap_eV": {"r²SCAN+rVV10": 0.62, "HSE06-D3(BJ)": 1.0}, "dipole_e_Å": 0.51}, {"state": "the saddle", "is": "a saddle", "energy_eV": -1.15, "lengths_Å": {"P145–Si11": 2.26, "H159–Si12": 2.01, "P145–H159": 1.6}, "angles_deg": {"H159–P145–Si11": 85, "P145–H159–Si12": 115}, "imaginary_wavenumber_per_cm": 864, "stiff_vibrations_per_cm": [1417, 2394], "bonded_neighbours_Å": {"Si11": "P145 2.26, Si27 2.34, Si23 2.35, Si12 2.41", "Si12": "Si24 2.38, Si28 2.38, Si11 2.41", "P145": "H160 1.42, H159 1.60, C146 1.89, Si11 2.26", "H159": "P145 1.60"}, "loewdin_charges_e": {"Si11": 0.08, "Si12": -0.11, "P145": 0.39, "H159": 0.05, "mean of all atoms": 0.04}, "gap_eV": {"r²SCAN+rVV10": 0.62, "HSE06-D3(BJ)": 1.0}, "dipole_e_Å": 0.3}, {"state": "the path's end", "is": "a minimum", "energy_eV": -2.66, "lengths_Å": {"P145–Si11": 2.27, "H159–Si12": 1.49, "P145–H159": 3.4}, "stiff_vibrations_per_cm": [2167, 2340], "bonded_neighbours_Å": {"Si11": "P145 2.27, Si23 2.37, Si27 2.38, Si12 2.40", "Si12": "H159 1.49, Si28 2.35, Si24 2.35, Si11 2.40", "P145": "H160 1.43, C146 1.89, Si11 2.27", "H159": "Si12 1.49"}, "loewdin_charges_e": {"Si11": 0.11, "Si12": 0.18, "P145": 0.14, "H159": -0.04, "mean of all atoms": 0.04}, "gap_eV": {"r²SCAN+rVV10": 0.68, "HSE06-D3(BJ)": 1.05}, "dipole_e_Å": -0.08}]}, "structures": {"about": "Positions in Å of the reacting groups and the atoms that hold them, with the vacuum along +z. The slab is periodic in its plane, so two bonded atoms may be printed a cell apart. The minima and saddles are r²SCAN+rVV10's.", "the path's start": "Si11 8.54 7.69 14.81; Si12 10.93 7.69 15.29; Si23 7.82 5.68 13.79; Si24 11.42 5.89 13.80; Si27 7.82 9.70 13.79; Si28 11.42 9.49 13.80; P145 7.96 7.70 17.02; C146 6.22 7.72 17.64; C147 5.55 8.98 17.11; H148 5.54 9.00 16.01; H149 4.51 9.01 17.45; H150 6.04 9.89 17.46; C151 5.53 6.46 17.10; H152 5.55 6.44 16.01; H153 6.00 5.54 17.47; H154 4.49 6.46 17.42; C155 6.24 7.71 19.17; H156 6.74 8.60 19.57; H157 5.21 7.72 19.54; H158 6.74 6.83 19.57; H159 8.57 6.62 17.67; H160 8.58 8.80 17.65", "the saddle": "Si11 8.40 7.70 14.79; Si12 10.78 7.67 15.17; Si23 7.80 5.66 13.78; Si24 11.41 5.84 13.78; Si27 7.80 9.72 13.76; Si28 11.42 9.52 13.81; P145 8.36 7.71 17.05; C146 6.69 7.53 17.92; C147 5.79 8.63 17.36; H148 5.66 8.53 16.28; H149 4.80 8.56 17.82; H150 6.19 9.63 17.56; C151 6.11 6.15 17.58; H152 5.98 6.02 16.51; H153 6.75 5.34 17.94; H154 5.13 6.05 18.05; C155 6.89 7.69 19.42; H156 7.32 8.67 19.66; H157 5.93 7.62 19.92; H158 7.55 6.92 19.82; H159 9.91 7.31 16.95; H160 8.66 9.07 17.30", "the path's end": "Si11 8.35 7.68 15.03; Si12 10.75 7.69 14.99; Si23 7.82 5.72 13.82; Si24 11.43 5.80 13.75; Si27 7.81 9.65 13.82; Si28 11.43 9.57 13.75; P145 8.06 7.48 17.26; C146 6.21 7.66 17.60; C147 5.58 8.86 16.91; H148 5.66 8.77 15.82; H149 4.52 8.93 17.17; H150 6.06 9.80 17.21; C151 5.53 6.37 17.14; H152 5.64 6.23 16.06; H153 5.95 5.49 17.64; H154 4.46 6.40 17.37; C155 6.07 7.80 19.12; H156 6.55 8.72 19.48; H157 5.01 7.85 19.39; H158 6.51 6.96 19.65; H159 11.33 7.70 16.37; H160 8.44 8.82 17.53"}, "run_times": ["relaxations with the learned potential PET-MAD and D3(BJ) (144 atoms): 34 s on 8 vCPUs (AMD EPYC).", "r²SCAN+rVV10 relaxation in our DFT code, with the learned potential PET-MAD choosing the steps, 14 runs (144 to 160 atoms): 44 to 351 s each on 16 vCPUs (AMD EPYC, AMD EPYC 9755, Intel Xeon, Intel Xeon Platinum 8488C).", "r²SCAN+rVV10 single point in our DFT code, with a search for lower electronic states, 20 runs (144 to 160 atoms): 110 to 485 s each on 16 vCPUs (AMD EPYC, AMD EPYC 9755, Intel Xeon, Intel Xeon 6975P-C).", "search for the step's paths with the learned potential PET-MAD and D3(BJ), 2 runs (160 to 174 atoms): 2,645 to 3,992 s each on 16 vCPUs (AMD EPYC, Intel Xeon).", "r²SCAN+rVV10 relaxation of a molecule in our DFT code, with the learned potential PET-MAD choosing the steps (16 atoms): 19 s on 8 vCPUs (AMD EPYC).", "r²SCAN+rVV10 single point of a molecule in our DFT code, with a search for lower electronic states (16 atoms): 26 s on 8 vCPUs (AMD EPYC).", "r²SCAN+rVV10 search for saddles and their ends in our DFT code, with the learned potential PET-MAD choosing the steps, 2 runs (160 atoms): 1,530 to 3,931 s each on 16 vCPUs (AMD EPYC, AMD EPYC 9755).", "search for the lowest product with the learned potential PET-MAD and D3(BJ) (160 atoms): 389 s on 16 vCPUs (Intel Xeon).", "rev-vdW-DF2 single point in our DFT code, with a search for lower electronic states, 2 runs (144 to 160 atoms): 59 to 181 s each on 16 vCPUs (AMD EPYC, AMD EPYC 9755).", "RPBE single point in our DFT code, with a search for lower electronic states, 2 runs (144 to 160 atoms): 51 to 135 s each on 16 vCPUs (AMD EPYC, AMD EPYC 9755).", "HSE06-D3(BJ) single point in our DFT code, with a search for lower electronic states (160 atoms): 26 s on one H100.", "rev-vdW-DF2 single point of a molecule in our DFT code, with a search for lower electronic states (16 atoms): 16 s on 8 vCPUs (AMD EPYC).", "RPBE single point of a molecule in our DFT code, with a search for lower electronic states (16 atoms): 11 s on 8 vCPUs (AMD EPYC).", "HSE06-D3(BJ) single point of a molecule in our DFT code, with a search for lower electronic states (16 atoms): 23 s on 8 vCPUs (AMD EPYC).", "HSE06-D3(BJ) single point in our DFT code, with a search for lower electronic states (144 atoms): 22 s on one H200.", "rev-vdW-DF2 single points on 3 structures in our DFT code, with a search for lower electronic states, 2 runs (160 atoms): 451 to 489 s each on 16 vCPUs (AMD EPYC 9755, Intel Xeon).", "RPBE single points on 3 structures in our DFT code, with a search for lower electronic states, 2 runs (160 atoms): 200 to 444 s each on 16 vCPUs (AMD EPYC, AMD EPYC 9755).", "HSE06-D3(BJ) single points on 3 structures in our DFT code, with a search for lower electronic states, 2 runs (160 atoms): 70 to 75 s each on one H100.", "r²SCAN+rVV10 force constants by finite differences in our DFT code, 7 runs (144 to 160 atoms): 368 to 1,864 s each on 16 vCPUs (AMD EPYC, AMD EPYC 9755, Intel Xeon, Intel Xeon 6975P-C).", "r²SCAN+rVV10 force constants by finite differences in our DFT code (16 atoms): 73 s on 8 vCPUs (AMD EPYC).", "search for paths from the adsorbed complex with the learned potential PET-MAD and D3(BJ) (160 atoms): 3,641 s on 8 vCPUs (AMD EPYC 9755).", "r²SCAN+rVV10 search for a saddle in our DFT code, with the learned potential PET-MAD choosing the steps, 2 runs (160 atoms): 505 to 1,423 s each on 16 vCPUs (AMD EPYC 9755, Intel Xeon 6975P-C)."]}